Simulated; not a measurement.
{"formula": "La3BiS6", "space_group": "Cmc2_1", "property": "effective masses", "method": {"name": "r²SCAN+rVV10 without spin–orbit coupling or phonons, as the bare bands' conductivity masses, averaged over each edge's carriers at 300 K", "program": "The DFT code and BoltzTraP2 26.3.1"}, "notes": ["A carrier's mass is the harmonic mean over directions.", "The distance to the next band is the least at one k-point, among the states within 0.1 eV of the edge.", "Spin–orbit coupling on its heavy atoms can change the masses markedly.", "Coordinates of k are in the reciprocal axes of the conventional cell.", "The remaining notes are on the crystal's structure and ground state.", "Without spin–orbit coupling, the gap in r²SCAN+rVV10 of a compound of Pb, Bi or Po can be far wider than the real one, as it is in PbTe and Bi₂Te₃.", "With spin–orbit coupling a gap in r²SCAN+rVV10 is usually too narrow, so it needn't be nearer the real one than the gap without."], "caution": "Some of these results are doubtful; see the notes after them.", "values": {"electron_mass_mₑ": 1.1, "electron_masses_by_direction_mₑ": {"along b": 0.82, "along a": 0.98, "along c": 2.4}, "electron_density_of_states_mass_mₑ": 1.8, "effective_density_of_conduction_states_at_300_K_per_cm3": 6.1e+19, "conduction_bottom_at": "near k = (0, 0, 0.23)", "distance_to_the_next_conduction_band_eV": 0.43, "hole_mass_mₑ": 3.3, "hole_masses_by_direction_mₑ": {"along c": 2.3, "along b": 3.4, "along a": 5.4}, "hole_density_of_states_mass_mₑ": 5.4, "effective_density_of_valence_states_at_300_K_per_cm3": 3.1e+20, "valence_top_at": "zone-boundary point k = (0.5, 0.5, 0)", "distance_to_the_next_valence_band_eV": 0.08}, "structure": {"cell": {"a": 11.086, "b": 13.918, "c": 7.073}, "sites": [["La", "4a", 0, 0.0988, 0], ["La", "8b", 0.1869, 0.3978, 0.0855], ["Bi", "4a", 0, 0.3251, 0.6048], ["S", "4a", 0, 0.2694, 0.2336], ["S", "4a", 0, 0.4898, 0.8444], ["S", "8b", 0.1662, 0.2376, 0.798], ["S", "8b", 0.164, 0.0259, 0.2904]], "relaxed_in": "r²SCAN+rVV10", "starting_structure": "a guess, made by putting other elements into a known structure and scaling its cell"}, "ground_state": {"method": "r²SCAN+rVV10", "program": "dft", "energy_above_hull_meV_per_atom": 52, "magnetic_order": "none"}, "notes_on_the_results": {"on_the_method": {"known_error": "We have no test on bands as narrow as its holes', whose masses depend strongly on the functional, and whose real carriers often hop as small polarons."}}, "run_times": {"this_property": ["r²SCAN+rVV10 single point with band energies, 6 runs (20 atoms, 16 k-points): from 15 s (bands at 24 k-points) to 2.1 min (bands at 320 k-points) on 16 vCPUs (AMD EPYC), summing to 6.9 min.", "r²SCAN+rVV10 single point with band energies (20 atoms, 16 k-points, bands at 1 k-point): 17 s on 4 vCPUs (Intel Xeon).", "BoltzTraP2, band interpolation and Boltzmann transport (20 atoms, 8 bands, 470 irreducible k-points): 6 s on 4 vCPUs (AMD EPYC).", "Together these used 1.9 vCPU-hours."]}}